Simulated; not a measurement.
{"formula": "PtCuZnGa", "space_group": "F-43m", "property": "Bader charges", "method": {"name": "r²SCAN, with Bader's analysis of the density", "program": "our DFT code", "known_error": "In our tests on over 100 crystals, our DFT code's and VASP's mean charges of an element differed by 0.01 e in the median, and by about 0.3 e at most, in perchlorates, where our DFT code's match a calculation with all the electrons."}, "notes": ["A Bader charge is not an oxidation state: in a salt it's usually smaller, and in an alloy it also counts how the atoms share the space.", "Our own script averages the atoms' charges, and gives any maximum of the density on a bond between two like atoms of a non-metal or metalloid to those atoms.", "Electrons between the atoms, as in an electride, count as an atom's unless the density has a maximum there.", "The values leave out spin–orbit coupling."], "values": {"mean_charges_e": {"Pt": -1.19, "Cu": 0.1, "Zn": 0.51, "Ga": 0.58}, "mean_basin_volumes_Å3": {"Pt": 20.1, "Cu": 11.9, "Zn": 10.9, "Ga": 11.9}}, "structure": {"cell": {"a": 6.033}, "sites": [["Pt", "4a", 0, 0, 0], ["Cu", "4b", 0.5, 0.5, 0.5], ["Zn", "4c", 0.25, 0.25, 0.25], ["Ga", "4d", 0.75, 0.75, 0.75]], "relaxed_in": "r²SCAN", "starting_structure": "a calculated one from the Open Quantum Materials Database"}, "ground_state": {"method": "r²SCAN", "program": "our DFT code", "energy_above_hull_meV_per_atom": 60, "magnetic_order": "none"}, "run_times": {"this_property": ["Our DFT code, r²SCAN single point with Bader charges (4 atoms, 16×16×16 k-mesh): 20 s on 4 vCPUs (AMD EPYC)."]}}